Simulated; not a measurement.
{"formula": "BaBiF7", "space_group": "P2_1/c", "property": "Bader charges", "method": {"name": "r²SCAN, with Bader's analysis of the density", "program": "our DFT code", "known_error": "In our tests on over 100 crystals, our DFT code's and VASP's mean charges of an element differed by 0.01 e in the median, and by about 0.3 e at most, in perchlorates, where our DFT code's match a calculation with all the electrons."}, "notes": ["Sites are numbered by element in the order of the structure's list, and are given only where an element's atoms differ by 0.05 e or more.", "A Bader charge is not an oxidation state: in a salt it's usually smaller, and in an alloy it also counts how the atoms share the space.", "Our own script averages the atoms' charges, and gives any maximum of the density on a bond between two like atoms of a non-metal or metalloid to those atoms.", "The values leave out spin–orbit coupling.", "The remaining notes are on the crystal's structure and ground state.", "The gap of a halide in r²SCAN is typically 25 to 35% too narrow, by our tests."], "caution": "The crystal's structure or ground state is in some doubt; see the notes after the results.", "values": {"mean_charges_e": {"Ba": 1.78, "Bi": 3.01, "F": -0.68}, "charges_of_unlike_sites_e": {"F1": -0.69, "F2": -0.7, "F3": -0.65, "F4": -0.71, "F5": -0.67, "F6": -0.71, "F7": -0.66}, "mean_basin_volumes_Å3": {"Ba": 23.4, "Bi": 11.2, "F": 14.8}}, "structure": {"cell": {"a": 5.552, "b": 9.706, "c": 10.275, "beta": 90.13}, "sites": [["Ba", "4e", 0.2456, 0.2019, 0.0021], ["Bi", "4e", 0.2668, 0.6086, 0.2218], ["F", "4e", -0.0473, 0.7221, 0.2414], ["F", "4e", -0.0569, 0.4795, 0.6296], ["F", "4e", 0.1292, 0.0466, 0.6168], ["F", "4e", 0.2369, 0.7321, 0.0556], ["F", "4e", 0.4232, 0.0744, 0.3786], ["F", "4e", 0.4913, 0.5101, 0.3578], ["F", "4e", 0.5659, 0.2276, 0.6966]], "relaxed_in": "r²SCAN", "starting_structure": "a calculated one from the Alexandria database"}, "ground_state": {"method": "r²SCAN", "program": "our DFT code", "energy_above_hull_meV_per_atom": 19, "magnetic_order": "none"}, "notes_on_the_results": {"notes": ["The remaining notes are on the crystal's structure and ground state.", "The crystal's relaxation moved far from the starting structure.", "The crystal lies 19 meV per atom above another structure of this formula, one built by analogy with a form of BaTaF₇, in space group Pa-3."]}, "run_times": {"this_property": ["Our DFT code, r²SCAN single point with Bader charges (36 atoms, 72 k-points): 28 s on 16 vCPUs (Intel Xeon)."]}}